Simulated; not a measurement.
{"formula": "Hf2RhZn", "space_group": "P4/mmm", "property": "electric field gradients and quadrupole couplings", "method": {"name": "r²SCAN", "program": "dft", "known_error": "In our tests on 74 crystals, 83 quadrupole couplings of various elements lay typically 10% from the measured ones, and within 25% four times in five, though small ones can be far off."}, "notes": ["The gradients are for atoms at rest. Vzz is the tensor's principal value of largest size. A coupling is the size of eQVzz/h, for the isotope's tabulated quadrupole moment Q (Stone, IAEA, INDC(NDS)-0833, 2021).", "Spin–orbit coupling is left out, which can move the gradients at and beside Hf. In our tests it moved some heavy elements' by next to nothing, and Bi's in Bi₂Se₃ by over half."], "caution": "Some of these results are doubtful; see the notes after them.", "values": {"sites": {"Hf": {"Vzz_1e21_V_per_m2": -1.68, "asymmetry": 0.0, "isotope": "177Hf", "quadrupole_coupling_size_MHz": 137, "highest_NQR_line_MHz": 29.4}, "Rh": {"Vzz_1e21_V_per_m2": -5.73, "asymmetry": 0.0}, "Zn": {"Vzz_1e21_V_per_m2": 1.76, "asymmetry": 0.0, "Vzz_axis": "along c", "isotope": "67Zn", "quadrupole_coupling_size_MHz": 5.18, "highest_NQR_line_MHz": 1.55}}}, "structure": {"cell": {"a": 3.299, "c": 6.418}, "sites": [["Hf", "2g", 0, 0, 0.2453], ["Rh", "1c", 0.5, 0.5, 0], ["Zn", "1d", 0.5, 0.5, 0.5]], "relaxed_in": "r²SCAN", "starting_structure": "a calculated one from the Alexandria database"}, "ground_state": {"method": "r²SCAN", "program": "dft", "energy_above_hull_meV_per_atom": 45, "magnetic_order": "none"}, "notes_on_the_results": {"notes": ["At Hf and Rh, a coarser mesh of k-points may change the gradient by up to a quarter, or by 0.04 × 10²¹ V/m² where it is small."]}, "run_times": {"this_property": ["r²SCAN single point with electric field gradients (4 atoms, 13,824 k-points): 20 s on 16 vCPUs (AMD EPYC).", "r²SCAN single point with electric field gradients (4 atoms, 5,776 k-points): 34 s on 4 vCPUs (AMD EPYC).", "Together these used 7.6 vCPU-minutes."]}}